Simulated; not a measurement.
{"formula": "MoMn4Ir", "space_group": "F-43m", "property": "orbital make-up of the electronic states", "method": {"name": "r²SCAN, with Löwdin's projections of the states", "program": "our DFT code", "known_error": "In our tests on 61 crystals, our DFT code and VASP agreed within 0.05 eV on a centre and 1 point on a share nine times in ten, but another choice of orbitals often changes a share by 10 to 60% of itself, and typically moves a centre by 0.1 eV, or by 0.3 for an early metal's d and 0.7 for a metal's p."}, "notes": ["Our DFT code projects the states on free atoms' orbitals, made orthogonal by Löwdin's method, and our own script averages over energy, so counts and shares are approximate.", "A shell's centre is the mean energy of the middle 80% of its filled states, over all its element's atoms, and its marks are the means around their 10% and 90% points. Its count includes its share of the bonds, so a formally empty shell has one too.", "Energies are from the Fermi level, and states are counted down to −12 eV, or −17 for Mo 4d. A shell may have gaps between its marks, so its centre is a mean and needn't be a level. Weight in a distant band can pull a mark far out, and the centre too.", "Densities of states are of both spins, and are converged to about 5%, except beside narrow peaks and in dips. Those at the Fermi level are averaged over about 0.1 eV, so beside a steep edge they take in its tail.", "The rest of the states lies in shells that aren't named, such as most elements' outer s, or in no orbital, as between the atoms. Most metals' empty p shells aren't projected on, so their neighbours' counts and shares take in part of that weight.", "These states are calculated without spin–orbit coupling, which would split Ir 5d.", "The remaining notes are on the crystal's structure and ground state.", "r²SCAN can give a metal moments that are too large, or that the real one lacks, and can choose the wrong order."], "caution": "The crystal's structure or ground state is in some doubt; see the notes after the results.", "structure": {"cell": {"a": 6.738}, "sites": [["Mo", "4a", 0, 0, 0], ["Mn", "16e", 0.6244, 0.6244, 0.6244], ["Ir", "4c", 0.25, 0.25, 0.25]], "relaxed_in": "r²SCAN", "starting_structure": "a calculated one from the Alexandria database"}, "values": {"filled_shells": {"Mo 4d": {"electrons_per_atom": 5.4, "centre_eV": -2.71, "lower_mark_eV": -5.3, "upper_mark_eV": -0.6}, "Mn 3d": {"electrons_per_atom": 5.8, "centre_eV": -2.82, "lower_mark_eV": -4.9, "upper_mark_eV": -0.7}, "Ir 5d": {"electrons_per_atom": 8.0, "centre_eV": -3.45, "lower_mark_eV": -5.3, "upper_mark_eV": -1.0}}, "states_at_the_fermi_level_per_eV_per_atom": 0.75, "mean_states_per_eV_per_atom_in_ranges_from_the_fermi_level": {"−1.5 to 0 eV": 0.98, "−0.3 to 0 eV": 0.8, "0 to 0.3 eV": 0.85, "0 to 1.5 eV": 1.13}, "shares_at_the_fermi_level_percent": {"Mn 3d": 61, "Mo 4d": 17, "Ir 5d": 14, "the rest": 8}, "states_at_the_fermi_level_per_eV_per_atom_of_its_element": {"Mo 4d": 0.77, "Mn 3d": 0.69, "Ir 5d": 0.61}}, "ground_state": {"method": "r²SCAN", "program": "our DFT code", "energy_above_hull_meV_per_atom": 284, "magnetic_order": "antiferromagnetic"}, "notes_on_the_results": {"notes": ["Within 1.5 eV of the Fermi level the density of states, per eV and atom and averaged over about 0.1 eV, is highest (1.55) at −1.30 eV. Within 1.5 eV of the Fermi level it is lowest (0.73) at −0.35 eV.", "The remaining notes are on the crystal's structure and ground state.", "In its magnetic order, a distortion strains the crystal by up to 1.2% and shifts atoms by up to 0.01 Å, which is averaged out in the structure that is given."]}, "run_times": {"this_property": ["Our DFT code, r²SCAN single point with density of states (6 atoms, 11×11×11 k-mesh, 19×19×19 k-mesh for the density of states, spin-polarised): 68 s on 16 vCPUs (AMD EPYC)."]}}